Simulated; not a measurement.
{"formula": "Pb3Mg3(TeO6)(PO4)2", "space_group": "P321", "property": "piezoelectric response", "method": {"name": "r²SCAN, from the Berry phases and stresses of strained cells, the Born charges and the vibrations at Γ, at 0 K", "program": "dft", "known_error": "In our tests of r²SCAN on three crystals like wurtzite, d₃₃ was 2 to 20% from the measured one, and a soft crystal's coefficients, or those whose electrons' and atoms' parts largely cancel, can be much further off."}, "notes": ["The coefficients are the independent ones of one domain, in Voigt's notation, with x along a and y in the plane of a and b. e is for a held strain, and d for a free crystal. Both change sign in the inverted crystal.", "The values leave out spin–orbit coupling.", "The remaining notes are on the crystal's structure and ground state.", "The gap in r²SCAN is typically 20 to 30% too narrow, by our tests.", "With spin–orbit coupling a gap in r²SCAN is usually too narrow, so it needn't be nearer the real one than the gap without."], "structure": {"cell": {"a": 8.426, "c": 5.217}, "sites": [["Pb", "3e", 0.4026, 0, 0], ["Mg", "3f", 0.7493, 0, 0.5], ["P", "2d", "1/3", "2/3", 0.5472], ["Te", "1a", 0, 0, 0], ["O", "2d", "1/3", "2/3", 0.2542], ["O", "6g", 0.0878, 0.213, 0.2147], ["O", "6g", 0.1954, 0.7199, 0.6576]], "relaxed_in": "r²SCAN", "starting_structure": "a measured one from the Crystallography Open Database"}, "values": {"largest_longitudinal_e_C_per_m2": 0.61, "largest_longitudinal_d_pC_per_N": 16.6, "largest_shear_d_pC_per_N": null, "size_of_hydrostatic_d_pC_per_N": 0.0, "largest_longitudinal_g_mV_m_per_N": 59.3, "largest_thickness_coupling_k2_percent": 1.4, "largest_shear_thickness_coupling_k2_percent": 11.1, "largest_clamped_film_e31f_C_per_m2": 1.44, "largest_harvesting_figure_GPa": 8.8, "e_C_per_m2": {"e11": 0.61, "e14": -0.72}, "d_pC_per_N": null, "elastic_constants_GPa": {"C11": 112, "C12": 56.6, "C13": 57.1, "C33": 143, "C44": 26.0, "C14": 8.1}}, "ground_state": {"method": "r²SCAN", "program": "dft", "energy_above_hull_meV_per_atom": 0, "magnetic_order": "none"}, "notes_on_the_results": {"notes": ["Strain coefficients, for a free crystal, as calculated but too unsure to count: d₁₁ = 16.6 and d₁₄ = −38.2 pC/N.", "The longitudinal e is largest in size along a, at +0.61 C/m². Of that, +0.20 comes from the electrons with the atoms held, and +0.41 from the atoms' shifts, to which the vibration at 33 cm⁻¹ (72% Pb and 19% O, by kinetic energy) gives +0.37.", "A plate's most nearly longitudinal thickness vibration has a coupling k² of up to 1.4%, with the plate's normal along a. Along it, the stiffness against stretching is 112 GPa. A shear thickness vibration's k² is up to 11.1%, with the normal along (x, y, z) = (0.00, −0.86, 0.50). Its motion is along (x, y, z) = (1.00, 0.00, 0.00), with an e of 0.77 C/m² in size and a stiffness at zero field of 20.2 GPa.", "In a film that its substrate holds in the plane, the transverse coefficient e₃₁,f, which is the charge on its faces for a stretch in the plane, is up to 1.44 C/m² in size, with the film's normal along a. With that normal, e₃₁,f is −1.44 C/m² for a stretch along (x, y, z) = (0.00, 0.83, 0.56), against +0.21 for one across that. Of the −1.44, −0.24 comes from the electrons with the atoms held, and −1.20 from the atoms' shifts, to which the vibration at 33 cm⁻¹ (72% Pb and 19% O, by kinetic energy) gives −1.40. The harvesting figure e₃₁,f²/ε is up to 8.8 GPa, with the normal along a.", "The strain coefficients d are too unsure to count one by one, since together they would change by more than a quarter with C₁₁, C₂₂, … C₆₆ each 1 GPa stiffer and the vibrations stiffer by their likely error. Most of that change comes from the vibrations, the lowest of which is at 33 cm⁻¹. So stiffened, the largest shear coefficient would be 31.7 pC/N. The largest longitudinal d is less sensitive, and is 16.6 pC/N in size, with the field along a. A plate's largest voltage coefficient g is less sensitive, and is 59.3 mV m/N in size, with the field along a. The crystal isn't polar, so an equal pressure on all sides gives no polarisation.", "Those oversensitive figures came out as follows: the largest shear coefficient 44.4 pC/N."]}, "run_times": {"this_property": ["r²SCAN DFPT Γ-point phonons, permittivity and Born charges with their ground state (23 atoms, 36 k-points, further k-points of its own for the field's response): 58 s on 16 vCPUs (AMD EPYC).", "r²SCAN single point with Berry-phase polarisation, 5 runs (23 atoms, 45 k-points): 17 to 26 s each on 4 vCPUs (AMD EPYC), summing to 1.9 min.", "Together these used 23 vCPU-minutes."]}}